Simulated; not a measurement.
{"formula": "Cs2AgPdCl5", "space_group": "P4/mmm", "property": "orbital make-up of the electronic states", "method": {"name": "r²SCAN+rVV10, with Löwdin's projections of the states", "program": "our DFT code", "known_error": "In our tests on 61 crystals, our DFT code and VASP agreed within 0.05 eV on a centre and 1 point on a share nine times in ten, but another choice of orbitals often changes a share by 10 to 60% of itself, and typically moves a centre by 0.1 eV, or by 0.3 for an early metal's d and 0.7 for a metal's p."}, "notes": ["Our DFT code projects the states on free atoms' orbitals, made orthogonal by Löwdin's method, and our own script averages over energy, so counts and shares are approximate.", "A shell's centre is the mean energy of the middle 80% of its filled states, over all its element's atoms, and its marks are the means around their 10% and 90% points. Its count includes its share of the bonds, so a formally empty shell has one too.", "Energies are from the valence-band top, and states are counted down to −12 eV, or −17 for Cs 5p and Cl 3p. A shell may have gaps between its marks, so its centre is a mean and needn't be a level. Weight in a distant band can pull a mark far out, and the centre too.", "The shares of the highest filled and the lowest empty state are means over any states that are degenerate with them. Those within 0.3 eV can differ, since a flatter band nearby can outweigh that state.", "The rest of the states lies in shells that aren't named, such as most elements' outer s, or in no orbital, as between the atoms. Most metals' empty p shells aren't projected on, so their neighbours' counts and shares take in part of that weight.", "The empty d shell of Cs isn't projected on, so the other atoms' shares take in part of that weight.", "These states are calculated without spin–orbit coupling, which would split Cs 5p.", "The remaining notes are on the crystal's structure and ground state.", "r²SCAN+rVV10 puts Cu's and Ag's filled d levels too high, so such a compound's gap is typically 1 to 2 eV too narrow, and can close."], "values": {"filled_shells": {"Cs 5p": {"electrons_per_atom": 6.0, "centre_eV": -7.19, "lower_mark_eV": -7.3, "upper_mark_eV": -6.7}, "Ag 4d": {"electrons_per_atom": 9.8, "centre_eV": -2.61, "lower_mark_eV": -4.2, "upper_mark_eV": -1.2}, "Pd 4d": {"electrons_per_atom": 8.8, "centre_eV": -1.87, "lower_mark_eV": -4.7, "upper_mark_eV": -0.7}, "Cl 3p": {"electrons_per_atom": 5.6, "centre_eV": -2.78, "lower_mark_eV": -4.8, "upper_mark_eV": -1.1}}, "shares_within_0.3_eV_of_the_valence_band_top_percent": {"Cl 3p": 40, "Ag 4d": 40, "Pd 4d": 7, "the rest": 12}, "shares_within_0.3_eV_of_the_conduction_band_bottom_percent": {"Pd 4d": 41, "Cl 3p": 29, "Ag 4d": 3, "the rest": 27}, "shares_of_the_highest_filled_state_percent": {"Cl 3p": 47, "Ag 4d": 44, "the rest": 9}, "shares_of_the_lowest_empty_state_percent": {"Pd 4d": 42, "Cl 3p": 23, "Ag 4d": 3, "the rest": 33}}, "structure": {"cell": {"a": 7.259, "c": 4.954}, "sites": [["Cs", "2e", 0, 0.5, 0.5], ["Ag", "1a", 0, 0, 0], ["Pd", "1c", 0.5, 0.5, 0], ["Cl", "1b", 0, 0, 0.5], ["Cl", "4j", 0.2736, 0.2736, 0]], "relaxed_in": "r²SCAN+rVV10", "starting_structure": "a calculated one from the Open Quantum Materials Database"}, "ground_state": {"method": "r²SCAN+rVV10", "program": "our DFT code", "energy_above_hull_meV_per_atom": 0, "magnetic_order": "none"}, "notes_on_the_results": {"notes": ["The highest energy at which Cs 5p holds most of the states is −7.00 eV, and the next band begins 1.40 eV above that."]}, "run_times": {"this_property": ["Our DFT code, r²SCAN+rVV10 single point with density of states (9 atoms, 96 k-points, 704-point k-mesh for the density of states): 11 s on 16 vCPUs (AMD EPYC)."]}}